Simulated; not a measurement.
{"formula": "Na2CdUCl8", "space_group": "P2/m", "property": "Bader charges", "method": {"name": "r²SCAN+U (U = 1 eV on uranium), with Bader's analysis of the density", "program": "our DFT code", "known_error": "In our tests on over 100 crystals, our DFT code's and VASP's mean charges of an element differed by 0.01 e in the median, and by about 0.3 e at most, in perchlorates, where our DFT code's match a calculation with all the electrons."}, "notes": ["A Bader charge is not an oxidation state: in a salt it's usually smaller, and in an alloy it also counts how the atoms share the space.", "Our own script averages the atoms' charges, and gives any maximum of the density on a bond between two like atoms of a non-metal or metalloid to those atoms.", "The values leave out spin–orbit coupling.", "The remaining notes are on the crystal's structure and ground state.", "The ground state's moments on uranium are the spins alone, without the orbital moments that spin–orbit coupling brings. The real moments on uranium, and their order, may be quite different, or they may vanish.", "In our tests on UO₂, CeO₂ and CeF₃, the gap in r²SCAN+U was about 1 to 3 eV too narrow (against the measured gaps in Chen and Kaltsoyannis, J. Phys. Chem. C 126, 11426, 2022; Lukens et al., Chemical Science, 2023; and Itoh et al., Journal of Luminescence, 2009).", "r²SCAN+U can choose the wrong magnetic order, or give one to a crystal that really has none."], "caution": "The crystal's structure or ground state is in some doubt; see the notes after the results.", "structure": {"cell": {"a": 6.246, "b": 8.235, "c": 6.459, "beta": 93.94}, "sites": [["Na", "2i", 0, 0.2357, 0], ["Cd", "1g", 0.5, 0, 0.5], ["U", "1h", 0.5, 0.5, 0.5], ["Cl", "2m", 0.2491, 0, 0.19], ["Cl", "2n", 0.2343, 0.5, 0.1694], ["Cl", "4o", 0.2732, 0.2636, 0.6594]], "relaxed_in": "r²SCAN+U (U = 1 eV on uranium)", "starting_structure": "a calculated one from the Alexandria database"}, "values": {"mean_charges_e": {"Na": 0.89, "Cd": 1.23, "U": 2.46, "Cl": -0.68}, "mean_basin_volumes_Å3": {"Na": 9.4, "Cd": 17.2, "U": 19.1, "Cl": 34.1}}, "ground_state": {"method": "r²SCAN+U", "program": "our DFT code", "energy_above_hull_meV_per_atom": 29, "magnetic_order": "ferromagnetic", "kind_of_order_is_decided_in_this_method": false}, "repeats": [{"of": "Bader's analysis", "report": ["The program critic2 divided VASP's r²SCAN+U density of our DFT code's structure among the atoms by Bader's method.", "VASP can't search for the lowest filling of the f orbitals, so it was started from the one that our DFT code found, and kept that.", "Bader charges, in e, as each element's mean: Na +0.89, Cd +1.22, U +2.46 and Cl −0.68."]}], "notes_on_the_results": {"notes": ["The remaining notes are on the crystal's structure and ground state.", "The magnetic order is undecided, since the lowest states are too close to rank with confidence."]}, "run_times": {"this_property": ["Our DFT code, r²SCAN+U single point with Bader charges (12 atoms, 128 k-points, spin-polarised): 68 s on 16 vCPUs (Intel Xeon)."]}}